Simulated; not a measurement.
{"formula": "BaPd2Al3", "space_group": "Cmcm", "property": "Bader charges", "method": {"name": "r²SCAN, with Bader's analysis of the density", "program": "our DFT code", "known_error": "In our tests on over 100 crystals, our DFT code's and VASP's mean charges of an element differed by 0.01 e in the median, and by about 0.3 e at most, in perchlorates, where our DFT code's match a calculation with all the electrons."}, "notes": ["Sites are numbered by element in the order of the structure's list, and are given only where an element's atoms differ by 0.05 e or more.", "A Bader charge is not an oxidation state: in a salt it's usually smaller, and in an alloy it also counts how the atoms share the space.", "Our own script averages the atoms' charges, and gives any maximum of the density on a bond between two like atoms of a non-metal or metalloid to those atoms.", "Electrons between the atoms, as in an electride, count as an atom's unless the density has a maximum there."], "values": {"mean_charges_e": {"Ba": 1.12, "Pd": -2.19, "Al": 1.09}, "charges_of_unlike_sites_e": {"Al1": 1.05, "Al2": 1.11}, "mean_basin_volumes_Å3": {"Ba": 26.7, "Pd": 27.6, "Al": 13.1}}, "structure": {"cell": {"a": 10.962, "b": 8.042, "c": 5.508}, "sites": [["Ba", "4c", 0, 0.1452, 0.25], ["Pd", "8e", 0.3056, 0, 0], ["Al", "4c", 0, 0.5746, 0.25], ["Al", "8g", 0.2021, 0.7748, 0.25]], "relaxed_in": "r²SCAN", "starting_structure": "a calculated one from the Open Quantum Materials Database"}, "ground_state": {"method": "r²SCAN", "program": "our DFT code", "energy_above_hull_meV_per_atom": 0, "magnetic_order": "none"}, "run_times": {"this_property": ["Our DFT code, r²SCAN single point with Bader charges (12 atoms, 360 k-points): 52 s on 4 vCPUs (AMD EPYC)."]}}